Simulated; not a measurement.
{"formula": "Ba2LaReO6", "space_group": "Fm-3m", "property": "magnetic ground state among collinear orders", "method": {"name": "r²SCAN", "program": "dft", "known_error": "On oxides and halides that come out as metals without a U in our tests, it told rightly whether a magnet has a net moment or is an antiferromagnet in 25 of 44, and gave moments to 32 of 38 that have no magnetic order. Its competing phases and elements may have used one too. Put on one zero, their energies agreed within 0.13 meV per atom in nine of ten, but about one magnetic run in fifty ended in another state."}, "notes": ["The moments are spins alone, and a site's is that within a sphere whose radius is about 0.4 of its atom's shortest bond. That holds only a third to three quarters of a 4d or 5d ion's spin.", "The values with spin–orbit coupling rest on a further run, with no atom moved and the spins started along c. All the others leave it out.", "The polarisation is averaged over about 0.1 eV.", "A real form can lie above another if it is made at high pressure or temperature. DFT can also misrank two forms, as r²SCAN puts rutile above anatase, and hcp Co above bcc.", "Without a U, r²SCAN can turn an insulating oxide or halide with moments into a metal.", "The magnetic orders were compared without spin–orbit coupling, which is strong on Re, and can change which is lowest.", "r²SCAN can give a metal moments that are too large, or that the real one lacks, and can choose the wrong order."], "caution": "Some of these results are doubtful; see the notes after them.", "values": {"magnetic_order": "ferromagnetic", "kind_of_order_is_decided_in_this_method": false, "net_moment_μB_per_formula_unit": 2.0, "magnetisation_T": 0.15, "site_moments_μB": {"La": 0.03, "Re": 0.9}, "spin_polarisation_at_fermi_level_percent": 100, "whole_band_gap_of_the_insulating_spin_eV": 3.14, "with_spin_orbit": {"sizes_of_spin_moments_μB": {"Re": 0.87}, "net_spin_moment_μB_per_formula_unit": 1.94}, "without_it_on_the_same_k_points": {"sizes_of_spin_moments_μB": {"Re": 0.9}, "net_spin_moment_μB_per_formula_unit": 2.0}, "list_of_orders": [{"order": "parallel spins", "energy_meV_per_magnetic_atom": 0}, {"order": "spins opposed in half of the Re–Re pairs at 6.09 Å", "energy_meV_per_magnetic_atom": 4.0}, {"order": "spins opposed in 1/3 of the Re–Re pairs at 6.09 Å", "energy_meV_per_magnetic_atom": 17.1}, {"order": "spins opposed in 2/3 of the Re–Re pairs at 6.09 Å", "energy_meV_per_magnetic_atom": 38}]}, "structure": {"cell": {"a": 8.617}, "sites": [["Ba", "8c", 0.25, 0.25, 0.25], ["La", "4a", 0, 0, 0], ["Re", "4b", 0.5, 0.5, 0.5], ["O", "24e", 0.2727, 0, 0]], "relaxed_in": "r²SCAN", "starting_structure": "a calculated one from the Materials Project"}, "ground_state": {"method": "r²SCAN", "program": "dft", "energy_above_hull_meV_per_atom": 41}, "notes_on_the_results": {"notes": ["By their coarse meshes of k-points, the list's energies can be several meV off.", "Another structure of this formula, one built by analogy with a form of Ba₂ErReO₆, in space group C2/m, lies 11 meV per atom below the crystal.", "The magnetic order is undecided, since the lowest states are too close to rank with confidence. The values are for one of them.", "This is the lowest state found from nine collinear starts. The list's distances and energies, per Re, are from rougher runs with fewer k-points, on the structure relaxed from parallel spins. The list leaves out the state without moments, which lies at +334.", "The Re ions lie on a symmetry axis and, by a rough count from the net moment, may have their d level partly filled. Uniform strains that split it led to no clearly lower state, but no run started from a Jahn–Teller distortion that alternates from ion to ion. So r²SCAN could have missed a gap that needs such a distortion, or an order of the orbitals or charges.", "It is a half-metal, with its gap in the minority spin."]}}